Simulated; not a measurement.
{"formula": "W2NiIr", "space_group": "Pmmm", "property": "electric field gradients and quadrupole couplings", "method": {"name": "r²SCAN", "program": "our DFT code", "known_error": "These runs use's own PAW data, which differ from the ground state's."}, "notes": ["The gradients are for atoms at rest. Vzz is the tensor's principal value of largest size. A coupling is the size of eQVzz/h, for the isotope's tabulated quadrupole moment Q (Stone, IAEA, INDC(NDS)-0833, 2021).", "Spin–orbit coupling is left out, which can move the gradients at and beside W and Ir. In our tests it moved some heavy elements' by next to nothing, and Bi's in Bi₂Se₃ by over half.", "We haven't compared a gradient at W with measurement, so the known error doesn't cover it."], "caution": "Some of these results are doubtful; see the notes after them.", "structure": {"cell": {"a": 2.72, "b": 3.876, "c": 5.339}, "sites": [["W", "2q", 0, 0, 0.2448], ["Ni", "1f", 0.5, 0.5, 0], ["Ir", "1h", 0.5, 0.5, 0.5]], "relaxed_in": "r²SCAN", "starting_structure": "a calculated one from the Alexandria database"}, "values": {"sites": {"W": {"Vzz_1e21_V_per_m2": 8.31, "asymmetry": 0.5}, "Ni": {"Vzz_1e21_V_per_m2": 2.1, "asymmetry": 0.67, "isotope": "61Ni", "quadrupole_coupling_size_MHz": 8.24, "highest_NQR_line_MHz": 4.42}, "Ir": {"Vzz_1e21_V_per_m2": -11.0, "asymmetry": 0.84, "Vzz_axis": "along b", "isotope": "191Ir", "quadrupole_coupling_size_MHz": 216, "highest_NQR_line_MHz": 120}}}, "ground_state": {"method": "r²SCAN", "program": "our DFT code", "energy_above_hull_meV_per_atom": 92, "magnetic_order": "none"}, "notes_on_the_results": {"notes": ["By Löwdin's projections in our DFT code, Ir's d orbitals hold 7.89 electrons, and dxy + dx²−y² − (dxz + dyz)/2 − dz² is +0.03, with z along the axis of Vzz. These counts move charge from anions to cations, so they compare only between sites with like neighbours, and to about 0.03 electron. A positive imbalance makes Vzz more positive, but uneven p orbitals, which aren't counted, often outweigh it.", "The gradient at Ir is less sure than the known error says.", "The gradient at Ni is less sure than the known error says. In our repeats of gradients over 0.3 × 10²¹ V/m² that passed our other checks, our DFT code's and VASP's sizes differed by over a quarter at 17 of 48 sites of Ni, against 4% of the sites of most other elements.", "At W and Ni, a coarser mesh of k-points may change the gradient by up to a quarter, or by 0.04 × 10²¹ V/m² where it is small.", "Where the asymmetry is near 1, Vzz's sign and axis say little."]}, "run_times": {"this_property": ["Our DFT code, r²SCAN single point with electric field gradients (4 atoms, 17,400 k-points): 2.4 min on 4 vCPUs (Intel Xeon).", "Our DFT code, r²SCAN single point with electric field gradients on a coarser k-mesh as a check (4 atoms, 6,930 k-points): 38 s on 4 vCPUs (Intel Xeon).", "Our DFT code, r²SCAN single point (4 atoms, 3,672 k-points): 41 s on 4 vCPUs (Intel Xeon).", "Together these used 15 vCPU-minutes."]}}